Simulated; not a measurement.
{"formula": "LaVO3", "space_group": "Imma", "property": "magnetic ordering temperature, exchange couplings and magnons", "method": {"name": "r²SCAN linear response, with a classical Monte Carlo", "program": "The DFT code and UppASD 6.0.2"}, "notes": ["The spins are turned slightly, with all the electrons free to relax, and the energy is mapped on E = −Σ J e·e over pairs of unit vectors, so a positive J favours parallel spins.", "The magnons are from linear spin-wave theory without anisotropy.", "The response leaves out the U with which the crystal was relaxed.", "The Curie–Weiss temperature is much rougher than an ordering temperature, and can have the wrong sign where couplings compete.", "A coupling's neighbours are the number of such pairs that an atom of its first site has, on average.", "With the same couplings, quantum spins S would have mean-field and Curie–Weiss temperatures (S + 1)/S times as large as these classical ones.", "The remaining notes are on the crystal's structure and ground state.", "In our tests on oxides, the gap in r²SCAN with a U missed measured ones by 0.5 eV on average, and was about as often too wide as too narrow.", "r²SCAN+U can choose the wrong magnetic order, or give one to a crystal that really has none.", "With a U, an order of the d orbitals can distort a crystal far more than it really does."], "caution": "The crystal's structure or ground state is in some doubt; see the notes after the results.", "values": {"neel_temperature_K": 222, "mean_field_temperature_K": 317, "curie_weiss_temperature_K": 66, "model_keeps_the_order": true, "magnon_bandwidth_meV": 152, "fastest_magnon_speed_km_per_s": 21, "slowest_magnon_speed_km_per_s": 15, "mean_spins_with_what_they_induce_μB": {"V": 1.96}, "chief_couplings": [{"pair": "V–V", "distance_Å": 3.9, "neighbours": 4, "spins": "parallel", "J_meV": 14.8}, {"pair": "V–V", "distance_Å": 3.97, "neighbours": 2, "spins": "opposed", "J_meV": -12.3}, {"pair": "V–V", "distance_Å": 5.46, "neighbours": 2, "spins": "parallel", "J_meV": -1.3}, {"pair": "V–V", "distance_Å": 5.57, "neighbours": 2, "spins": "parallel", "J_meV": -2.6}, {"pair": "V–V", "distance_Å": 5.57, "neighbours": 8, "spins": "opposed", "J_meV": -0.9}]}, "measured": ["Measured on LaVO3 (Pnma): Curie-Weiss temperature -300 K (very approximate, Curie-Weiss law poorly obeyed).", "Measured on LaVO3 (perovskite): Néel temperature 143 K (C-type order).", "Measured on LaVO3 (distorted perovskite, Pnma): Néel temperature 137 K (V sublattice, neutron diffraction).", "Measured on LaVO3 (perovskite, Pnma): Néel temperature 142 K (approximate; canted spins)."], "structure": {"cell": {"a": 5.458, "b": 7.947, "c": 5.582}, "sites": [["La", "4e", 0, 0.25, 0.4954], ["V", "4a", 0, 0, 0], ["O", "4e", 0, 0.25, 0.9188], ["O", "8g", 0.25, 0.0452, 0.25]], "relaxed_in": "r²SCAN+U (U = 1 eV on V)", "starting_structure": "a calculated one from the Open Quantum Materials Database"}, "ground_state": {"method": "r²SCAN+U", "program": "dft", "energy_above_hull_meV_per_atom": 0, "magnetic_order": "antiferromagnetic"}, "notes_on_the_results": {"notes": ["In this calculation it is an insulator.", "All of one atom's couplings add up to: V +82.0 meV. In such a sum each counts as positive where it favours this order. The model fades them out between 7 and 14 Å, and each sum is of the faded ones, though the chief couplings are given whole. In the model, parallel spins lie 33 meV per spin above this order, with the structure held.", "In the model this order is stable against every small turn, so no spiral, canting or other order lies lower.", "The response is on a k-mesh of 108 points, with a smearing of 0.05 eV.", "The remaining notes are on the crystal's structure and ground state.", "The crystal's relaxation began in space group R-3c with 10 atoms in the primitive cell, and didn't keep that symmetry.", "The lowest calculated mixture of competing phases rests on the fitted energy of V, with which that metal's compounds are usually off by 0.1 eV for each of its atoms, and seldom by over 0.3. Alloys and other metal-rich compounds of V are left out in r²SCAN+U, and one of them might lower the mixture."]}, "run_times": {"this_property": ["r²SCAN single point (20 atoms, 72 k-points, spin-polarised, light settings): 40 s on 4 vCPUs (AMD EPYC).", "r²SCAN single point with exchange couplings (20 atoms, 108 k-points, spin-polarised): 5.3 min on 16 vCPUs (Intel Xeon).", "UppASD, classical Heisenberg Monte Carlo temperature scan with the model's ground state and spin waves (4 spins and 364 couplings per cell, supercells of some thousands of spins): 4.2 min on 2 vCPUs (AMD EPYC).", "Together these used 97 vCPU-minutes."]}}